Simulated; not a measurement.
{"formula": "MgSn2F6", "space_group": "P2_1/c", "property": "surface energy and band edges", "of": {"face": "(0 1 0)", "termination": "half a plane of Mg, with SnF at 0.92 Å beneath it as cut"}, "method": {"name": "r²SCAN on a slab", "program": "dft"}, "notes": ["The cut leaves half of one plane on each side, and a face that ends in a whole plane can have very different values.", "The cut breaks 7.0 Mg–F (1.97 to 1.98 Å) bonds per nm², for the two new faces together.", "The slab is bare and stoichiometric. A learned potential (PET-OMat) chose its cut and starting positions, from which r²SCAN relaxed it, with its middle held.", "The values leave out spin–orbit coupling.", "The remaining notes are on the crystal's structure and ground state.", "The gap of a halide in r²SCAN is typically 25 to 35% too narrow, by our tests."], "caution": "Some of these results are doubtful; see the notes after them.", "values": {"surface_energy_J_per_m2": null, "ionisation_energy_eV": null, "electron_affinity_eV": null}, "structure": {"cell": {"a": 5.533, "b": 7.756, "c": 9.393, "beta": 124.01}, "sites": [["Mg", "2a", 0, 0, 0], ["Sn", "4e", 0.2648, 0.1197, 0.7411], ["F", "4e", 0.1799, 0.1169, 0.2239], ["F", "4e", 0.2978, 0.6848, 0.6088], ["F", "4e", 0.2715, 0.1313, 0.9657]], "relaxed_in": "r²SCAN", "starting_structure": "a calculated one from the Alexandria database", "slab": {"atoms": 108, "thickness_A": 23.3, "surface_cell": {"a": 5.53, "b": 15.58, "gamma": 92.1}}}, "ground_state": {"method": "r²SCAN", "program": "dft", "energy_above_hull_meV_per_atom": 27, "magnetic_order": "none"}, "notes_on_the_results": {"notes": ["More than 3.5 Å below the face, neighbouring atoms move 0.9 Å against each other as the slab relaxes, so it may no longer be a piece of this crystal. So its figures are unreliable, and none is given as a value.", "The remaining notes are on the crystal's structure and ground state.", "An estimate puts this formula's other structure higher. It rests on a stored DFT result in the DFT code's r²SCAN+rVV10, shifted by a fit to the scale of the DFT code's r²SCAN. Only the shift depends on a structure that a learned potential relaxed."], "on_the_method": {"known_error": "None applies, since it gives no value."}}, "run_times": {"this_property": ["The learned potential PET-OMat, first guess at the structure, which DFT may not use (18 atoms): 13 s on 4 vCPUs (AMD EPYC).", "The learned potential PET-OMat, screening and relaxations of candidate slabs, 3 runs (at most 128 atoms): from 2.4 min (1 face) to 13 min (13 faces) on 16 vCPUs, summing to 18 min.", "r²SCAN relaxation in a fixed cell, 10 runs (cell with vacuum): from 30 s (36 atoms, 9 k-points, 5 steps) to 2.6 min (108 atoms, 6 k-points, 12 steps) on 16 vCPUs (Intel Xeon), summing to 8.9 min.", "r²SCAN single point, 14 runs: from 13 s (36 atoms, 8 k-points, cell with vacuum) to 64 s (108 atoms, 8 k-points, cell with vacuum) on 16 vCPUs (Intel Xeon), summing to 6.8 min.", "r²SCAN single point, 5 runs: from 11 s (18 atoms, 48 k-points) to 47 s (36 atoms, 6 k-points, cell with vacuum) on 4 vCPUs (Intel Xeon), summing to 2.2 min.", "r²SCAN single point with band energies, 5 runs (cell with vacuum): from 60 s (54 atoms, 8 k-points, bands at 22 k-points) to 3.0 min (108 atoms, 8 k-points, bands at 22 k-points) on 16 vCPUs (Intel Xeon), summing to 8.7 min.", "r²SCAN single point with band energies, 2 runs (18 atoms, bands at 1 k-point): 12 s (16 k-points) and 14 s (24 k-points) on 4 vCPUs (Intel Xeon).", "HSE06 single point with band energies (18 atoms, 16 k-points, bands at 6 k-points): 18 s on 16 vCPUs (Intel Xeon).", "HSE06 single point, 4 runs (36 atoms, 6 k-points, cell with vacuum): 66 s to 3.1 min each on 16 vCPUs (Intel Xeon), summing to 6.8 min.", "Together these used 13 vCPU-hours.", "These runs were for 5 cuts of its faces together."]}}